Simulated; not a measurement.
{"formula": "TiGeO4", "space_group": "P2_1/c", "property": "point defect", "of": {"defect": "Ge vacancy"}, "method": {"name": "r²SCAN supercell at one k-point, searched from several starting structures in PBEsol, corrected for its size, and set against HSE06's band edges", "program": "VASP 6.6.1, with our DFT code for the band edges and the permittivity, and pydefect 0.10.1 for the correction"}, "notes": ["Charges from +2 to −4 were calculated, in a supercell of 96 atoms whose images lie 10.7 Å apart. There, at one mean-value k-point, away from Γ, VASP relaxed 59 defect structures with PBEsol, and then, with r²SCAN, the best at each charge that the defect held. A relaxation stops, often at its first step in the second functional, once it is predicted to gain under 4 meV more in the first or 8 meV in the second, and that gain is counted. One that runs out of steps may have up to 50 meV left. The size correction (after Kumagai and Oba) uses a static permittivity of 33 to 188 by axis.", "At a charge of −2 or above, the vacancy's holes can bond the anions around it in many ways. So further starting structures brought those anions together, or moved one towards the empty site. The most promising new structures, if any, were also relaxed in r²SCAN, and count where it finds them clearly lower. A still lower one isn't ruled out.", "Each charge's spin was chosen at a k-point that splits degenerate levels, and in PBEsol unless another came close there, so a higher one may be the true one. Only the nearest neighbours are listed, so longer bonds may be left out. In such a compound of Ti, HSE06's gap may be too wide as well as too narrow, and the levels' depths err with it. The edges' error also passes into the formation energies of charged states, and of those with a shallow or localised carrier.", "The remaining notes are on the crystal's structure and ground state.", "The gap in r²SCAN is typically 20 to 30% too narrow, by our tests."], "caution": "Some of these results are doubtful; see the notes after them.", "structure": {"cell": {"a": 5.373, "b": 4.492, "c": 5.347, "beta": 113.47}, "sites": [["Ti", "2a", 0, 0, 0], ["Ge", "2d", 0.5, 0, 0.5], ["O", "4e", 0.1603, 0.1864, 0.3554], ["O", "4e", 0.3534, 0.7023, 0.6571]], "relaxed_in": "r²SCAN", "starting_structure": "a calculated one from the Alexandria database"}, "values": {"host_band_gap_eV": 3.22, "stable_charges": [1, -4], "further_charges_may_be_stable": true, "transition_levels": [{"charges": "+1/-4", "above_valence_band_eV": 0.96, "below_conduction_band_eV": 2.26}], "formation_energy_with_fermi_level_at_valence_band_top_eV": {"+2": 5.9, "+1": 5.54, "0": 6.53, "-1": 7.48, "-2": 8.83, "-4": 10.37}, "formation_energy_with_fermi_level_in_mid_gap_eV": 3.92, "growth_for_these_energies": {"favours_the_defect": "most", "chemical_potentials_from_elements_at_0_K_eV": {"Ge": -3.25}, "in_equilibrium_with": ["the phases into which the crystal would decompose, in its place", "O₂ gas at 1000 K and 1 bar", "solid GeO₂ from the Materials Project"]}, "opposite_growth": {"chemical_potentials_from_elements_at_0_K_eV": {"Ge": 0.0}, "in_equilibrium_with": ["the phases into which the crystal would decompose, in its place", "elemental Ge"], "adds_to_formation_energy_eV": 3.25}, "unpaired_electrons": {"+1": 1, "-4": 0}}, "ground_state": {"method": "r²SCAN", "program": "our DFT code", "energy_above_hull_meV_per_atom": 46, "magnetic_order": "none"}, "notes_on_the_results": {"notes": ["Aligned by the mean electrostatic potential, HSE06's valence-band top lies 0.76 eV below r²SCAN's, and its conduction-band bottom 0.53 eV above r²SCAN's, whose gap is 1.93 eV with the supercell's settings. Unless it is said below, a deep level stays put while those edges move, so its depth changes by that edge's shift.", "The level (+1/−4) takes more than one electron at once (negative U), and there the charge 0 lies 0.02 eV higher, −1 lies 0.00 eV higher, −2 lies 0.40 eV higher and −3 lies 0.47 eV higher with its hole self-trapped (and its self-interaction taken out).", "At a charge of −4, its 6 nearest O (at first 1.87 to 1.91 Å away) move about 0.15 Å outwards. At a charge of +1, with one unpaired electron and 87% of the atoms' spin on three O, one O atom nearby moves 1.6 Å towards the site, and then has 2 O at 1.35 to 1.39 Å.", "At a charge of +2 it or the atoms near it can rearrange, but the best such structure that was found misses being stable by 0.36 eV where it comes nearest: one O atom nearby moves 1.2 Å, and then has 2 O at 1.41 to 1.47 Å, while one other O atom moves 1.0 Å towards the site, and 4 atoms have between them formed 3 O–O bonds of 1.41 to 1.47 Å.", "These energies put the crystal 46 meV per atom above its competing phases of other formulas, so it is taken as level with them, which narrows the chemical potentials' range or fixes them.", "At a charge of +1 the defect can capture an electron from the conduction-band bottom, which frees 2.24 eV. Its luminescence isn't settled, since with the atoms held the charge of 0 didn't stay on the defect, so these numbers are only for information. The atoms then move, by 8.7 amu^½ Å in mass-weighted distance, and give 2.30 eV to phonons, which is more than that, so it gives off no light. Of that relaxation, 0.17 eV is the correction for the cell's size, mostly for the ions' polarisation beyond it. The motion and its forces are only those within the cell. By the forces that set off that motion, the phonons' mean energy is 10 meV, and so the Huang–Rhys factor is 239. The two states' parabolas cross 0.00 eV up, which is the classical barrier to capture without light. Any error in HSE06's gap passes into these energies. This capture is at the level (+1/0), 0.98 eV above the valence-band top and 2.24 eV below the conduction-band bottom. That isn't among the levels above, since the state at a charge of 0 misses being stable by 0.02 eV where it comes nearest. In that state, with two unpaired electrons and 79% of the atoms' spin on two O, one O atom nearby moves 1.3 Å towards the site, and then has 1 O at 1.25 Å.", "With the Fermi level at the valence-band top, the formation energy is 9.88 eV at a charge of −3. By these runs that charge is never stable.", "O₂ is taken as no richer than at 1000 K and 1 bar, and all else is at 0 K. With the Fermi level less than 0.63 eV below the conduction-band bottom its energy is below zero, so it would form until it had pushed the Fermi level back."], "on_the_method": {"known_error": "This sort of defect wasn't checked systematically, but donors' levels deeper than 0.1 eV were 0.4 eV from measured ones on average, and anion vacancies' 0.6 eV; formation energies were 0.5 eV off for Schottky and Frenkel pairs, nearly all in halides, and a like calculation of neutral oxygen vacancies was 0.8 eV off."}}, "run_times": {"this_property": ["Our DFT code, r²SCAN single point (12 atoms, 72 k-points): 7 s on 4 vCPUs (Intel Xeon).", "Our DFT code, HSE06 single point with band energies (12 atoms, 90 k-points, bands at 1 k-point): 43 s on 16 vCPUs (Intel Xeon).", "Our DFT code, r²SCAN single point with band energies (12 atoms, 160 k-points, bands at 4 k-points): 13 s on 4 vCPUs (Intel Xeon).", "Our DFT code, r²SCAN DFPT Γ-point phonons, permittivity and Born charges with their ground state (12 atoms, 120 k-points, further k-points of its own for the field's response): 38 s on 16 vCPUs (AMD EPYC).", "Our DFT code, r²SCAN DFPT Γ-point phonons with their ground state (12 atoms, 480 k-points): 62 s on 16 vCPUs (AMD EPYC).", "pydefect, finite-size charge corrections, 59 runs: 2 to 9 s each on 4 vCPUs, summing to 2.9 min.", "Its runs, timed or not, include those on the perfect crystal, and any on an element, but not those behind its hull of competing phases."]}}